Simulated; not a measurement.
{"property": "XPS core-level shifts at a defect", "host": "bixbyite In₂O₃", "formula": "In2O3", "space_group": "Ia-3", "defect": "Zr on a site of In next to an interstitial O", "symbol": "Zr_In–O_i(-1)", "charge": -1, "series": ["Core-level shifts of Zr in bixbyite In₂O₃", "Core-level shifts of the host's atoms around a guest on a site of In next to an interstitial O in bixbyite In₂O₃"], "method": "Every value is calculated by DFT, and not measured, in the plane-wave PAW program VASP 6.6.1. The cell has 160 sites, on a lattice from r²SCAN in our DFT code, with one mean-value k-point, a cutoff of 410 eV and the PAW files In_d, O and Zr_sv. The start is the lowest state of this charge in an earlier search of many sites, shapes and spins, in r²SCAN and HSE06. Its relaxation is in the meta-GGA r²SCAN, as a closed shell. That state's bonds, charges and core levels are used to choose at most three atoms, within 5.5 Å of the defect. On that structure, r²SCAN, the screened hybrid HSE06 and the GGA PBEsol give each one's binding energy as the difference of two total energies (ΔSCF), without and with a whole core hole. Its electron leaves the cell, the valence electrons relax, and the atoms and the other core electrons are held. The hole has no spin, and there is no spin–orbit coupling. Such an energy holds a constant of the PAW file, so only its shift is given, from a reference in the same supercell. Our own code aligns each cell with the perfect one by its far atoms' core levels, and takes out the potential of a charged defect's images, as Kumagai and Oba's point charges (Phys. Rev. B 89, 195205) in the crystal's calculated static permittivity. Bader charges are from critic2, with the smooth valence density summed in the whole density's basins, so they can differ from all-electron ones. The warm-ups start from neutral atoms' density, which in a charged cell draws a harmless warning from VASP's mixer (BRMIX).", "definitions": "A positive shift is to a higher binding energy. It's that between two peaks of one sample, with one Fermi level, in the limit of few defects. A defect that moves the Fermi level also moves all the peaks together, which isn't counted. A charged defect's own potential is counted, with no screening by free carriers or by a nearby defect of the other sign. The initial-state part is from the Kohn–Sham core level in the ground state, and the screening part is the rest, which is negative where the electrons screen the hole better than at the reference. The final state is the one that an SCF with a closed shell reached, and there are no satellites, widths or intensities. Few atoms lie beside a dilute defect, so a shift doesn't show that its peak could be seen. A small v is a vacancy.", "lab_check": "This method missed its lab check, whose mark was a mean miss of 25%. On 36 shifts of a host's atom with one or two known bonds changed, r²SCAN's mean miss was 0.63 eV, or 56% of the measured shifts' mean size (59% in HSE06 and 52% in PBEsol). Of the 34 that were measured at 0.3 eV or more, it gave 33 the right sign and 1 almost no shift, but it gave the smaller shift of Si–H in silicon the wrong sign. All are lines of O, C, Si, Ge or As, so no metal's line was checked, and none was measured at a lone defect in a bulk crystal. They are of the same bond at a surface, at an interface or in a film, where its strain, screening and charge differ. Our shift was too large in 13 of the 14 where our defect was charged (mostly O–H), and too small in 15 of the 22 where it was neutral. On 6 shifts between two forms of a guest, mostly in heavily doped or implanted samples, r²SCAN's mean miss was 2.55 eV (89%), with every sign right. Most of that miss is from two shifts in SiO₂ between forms of opposite charge, which it made about 2.5 times too large.", "known_error": "In our tests in r²SCAN, a cell about twice as large moved 35 shifts at 16 charged defects by a mean 0.02 eV (1.5% of their mean size) and at most 0.08, and 12 shifts at 6 neutral ones by a mean 0.04 eV (6%) and at most 0.15, at a deep defect in silicon. A cutoff of 600 eV with harder PAW files for the light elements moved 20 shifts by a mean 0.01 eV (0.7%). Like atoms' core levels in the perfect cells differ by up to 0.04 eV, and mostly by under 0.01, so a shift of under 0.1 eV means little. Searching 61 defects again, with three times the random moves, found a lower state at 7 of their 183 stable charges (4%).", "lines": [{"line": "Zr 3d", "atom": "Zr2", "which": "the defect's own Zr", "neighbours_in_r²SCAN": "7 O at 2.02 to 2.37 Å", "Bader_charge_in_r²SCAN_e": 2.64, "against": "the line of Zr_In(+1) in the same crystal", "shift_eV": {"r²SCAN": -1.1, "HSE06": -1.14, "PBEsol": -1.03}, "agreement_between_methods": "The three methods agree on the sign. They span 0.11 eV, or 10% of their mean size.", "parts_in_r²SCAN_eV": {"initial_state": -1.09, "screening": -0.01}, "alignment_and_images_included_in_r²SCAN_eV": -0.52, "reference_sites_in_r²SCAN": [{"neighbours": "6 O at 2.07 to 2.19 Å", "Bader_charge_e": 2.64}]}, {"line": "O 1s", "atom": "O1", "which": "part of the defect itself, on no site of O's own or sharing one", "neighbours_in_r²SCAN": "1 Zr at 2.02 Å, 3 In at 2.14 to 2.40 Å and 4 O at 2.47 to 2.59 Å", "Bader_charge_in_r²SCAN_e": -1.27, "against": "the line of O in the perfect crystal", "shift_eV": {"r²SCAN": -1.45, "HSE06": -1.47, "PBEsol": -1.33}, "agreement_between_methods": "The three methods agree on the sign. They span 0.14 eV, or 10% of their mean size.", "parts_in_r²SCAN_eV": {"initial_state": -1.57, "screening": 0.12}, "alignment_and_images_included_in_r²SCAN_eV": -0.23, "reference_sites_in_r²SCAN": [{"neighbours": "4 In at 2.13 to 2.23 Å", "Bader_charge_e": -1.29}]}, {"line": "In 3d", "atom": "In5", "which": "of the In at and around the defect, the one with the largest initial-state shift, which is on or near a site of its own, 2.1 Å from the nearest part of the defect", "neighbours_in_r²SCAN": "7 O at 2.14 to 2.58 Å", "Bader_charge_in_r²SCAN_e": 1.96, "against": "the line of In on the same kind of site in the perfect crystal", "shift_eV": {"r²SCAN": -0.55, "HSE06": -0.57, "PBEsol": -0.53}, "shift_from_the_mean_line_of_all_its_sites_eV": {"r²SCAN": -0.54, "HSE06": -0.56, "PBEsol": -0.52}, "agreement_between_methods": "The three methods agree on the sign. They span 0.04 eV, or 7% of their mean size.", "parts_in_r²SCAN_eV": {"initial_state": -0.54, "screening": -0.01}, "alignment_and_images_included_in_r²SCAN_eV": -0.22, "reference_sites_in_r²SCAN": [{"share": 0.25, "neighbours": "6 O at 2.18 Å", "Bader_charge_e": 1.94, "shift_from_the_mean_eV": -0.04}, {"is_this_atom's": true, "share": 0.75, "neighbours": "6 O at 2.13 to 2.23 Å", "Bader_charge_e": 1.93, "shift_from_the_mean_eV": 0.01}]}], "structure_in_r²SCAN": {"shape": "One O lies between the sites, with 1 Zr at 2.02 Å, 3 In at 2.14 to 2.40 Å and 6 O at 2.47 to 2.67 Å. One Zr lies on a 6-fold site of In, with 7 O at 2.02 to 2.37 Å. Those two atoms are 2.02 Å apart. The site of In that holds Zr is of kind 2 of 2, which has 6 O at 2.13 to 2.23 Å in the perfect crystal.", "largest_force_eV_per_Å": 0.03, "triplet_above_the_closed_shell_at_this_structure_and_k_point_eV": 2.06, "nearest_and_most_shifted_atoms": {"columns": "atom, x, y and z (Å from the defect's middle), Bader charge (e), and initial-state shift (eV; In 3d, O 1s and Zr 3d) from its own site in the perfect crystal, or for one of the defect's own atoms from its reference", "rows": ["O1 -0.421 0.649 -0.651 -1.27 -1.57", "Zr2 0.422 -0.649 0.651 +2.64 -1.09", "O3 1.958 0.640 0.124 -1.30 -0.97", "O4 -0.484 0.766 1.935 -1.32 -0.52", "In5 0.806 2.075 -1.680 +1.96 -0.54", "O6 -1.092 -1.720 -0.508 -1.30 -0.66", "In7 -1.863 -0.291 -2.007 +1.97 -0.49", "O8 1.691 -1.956 -0.608 -1.33 -0.37", "O9 -0.635 -1.925 2.178 -1.32 -0.36", "O10 2.074 -1.484 2.130 -1.31 -0.45", "In11 -1.859 2.030 0.681 +1.96 -0.17", "O12 -0.613 1.310 -3.098 -1.28 -0.88", "O13 -0.650 3.279 -0.653 -1.28 -0.56", "O14 -3.085 0.683 -0.535 -1.28 -0.53", "In15 0.186 -2.985 -1.729 +1.93 -0.29", "O16 2.115 0.726 -2.853 -1.29 -0.25"]}, "references": {"Zr_In(+1)": "One Zr lies on a 6-fold site of In, with 6 O at 2.07 to 2.19 Å. The site of In that holds Zr is of kind 2 of 2, which has 6 O at 2.13 to 2.23 Å in the perfect crystal."}, "primitive_cell_Å": ["5.0785 5.0785 5.0785", "5.0785 -5.0785 -5.0785", "-5.0785 5.0785 -5.0785"], "supercell_matrix": [[-1, 1, 0], [-1, -1, -2], [-1, -2, -1]], "nearest_image_Å": 14.4}, "run_times": ["r²SCAN relaxation in VASP, with core levels and a triplet's single point, 2 runs (160 to 161 atoms): 989 to 1,725 s each on 16 vCPUs (AMD EPYC).", "r²SCAN relaxation of the perfect cell in VASP, with core levels and Bader charges (160 atoms): 545 s on 16 vCPUs (AMD EPYC).", "r²SCAN single point in VASP, and its Bader charges in critic2, 3 runs (160 to 161 atoms): 515 to 965 s each on 16 vCPUs (AMD EPYC).", "r²SCAN single points without a core hole and with each, in VASP, from a semilocal warm-up, 4 runs (160 to 161 atoms): 1,473 to 4,044 s each on 16 vCPUs (AMD EPYC).", "HSE06 single point without a core hole, in VASP, from a semilocal warm-up, 3 runs (160 to 161 atoms): 1,614 to 3,157 s each on 16 vCPUs (AMD EPYC, Intel Xeon).", "HSE06 single point with a core hole, in VASP, from a semilocal warm-up, 7 runs (160 to 161 atoms): 1,408 to 8,287 s each on 16 vCPUs (AMD EPYC, Intel Xeon).", "PBEsol single points without a core hole and with each, in VASP, from a semilocal warm-up, 4 runs (160 to 161 atoms): 446 to 1,139 s each on 16 vCPUs (AMD EPYC, Intel Xeon).", "PBEsol single point without a core hole, in VASP, from a semilocal warm-up (160 atoms): 215 s on 16 vCPUs (AMD EPYC)."]}